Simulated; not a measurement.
{"formula": "La2Pd3Ge3", "space_group": "Pmmn", "property": "relaxed structure and formation energy", "method": {"name": "r²SCAN", "program": "dft", "known_error": "On alloys and other crystals with few anions or none in our tests, it missed measured formation enthalpies by 0.05 eV per atom and volumes by 1.5% on average. Its competing phases and elements may have used any of our builds. Put on one zero, their energies agreed within 0.13 meV per atom in nine of ten, but about one magnetic run in fifty ended in another state."}, "notes": ["A learned potential took the relaxation's first steps, and DFT finished it. No distortion of lower symmetry was looked for, except any that an order of spins or orbitals brings, so the crystal may be unstable against one.", "The hull is built from a list of measured and predicted phases of these elements, in the same method. Most of those were relaxed by a learned potential and then loosely by DFT, which in a few left the potential's cell as it was.", "In our tests the cohesive energies of 22 transition metals missed by 0.4 eV per atom on average, and a compound carries its elements' errors in proportion.", "The states at the Fermi level are averaged over about 0.1 eV.", "A label such as La1 counts that element's sites, in the structure's order.", "The formation energy is relative to double hcp La, fcc Pd (ferromagnetic in r²SCAN, unlike the real metal; the moments lower that metal by about 10 meV per Pd atom) and diamond Ge.", "Our list of phases has no other structure of this formula, so none was compared."], "structure": {"origin_choice": 2, "cell": {"a": 4.296, "b": 4.362, "c": 17.756}, "sites": [["La", "2a", 0.25, 0.25, 0.1459], ["La", "2b", 0.25, 0.75, 0.3545], ["Pd", "2a", 0.25, 0.25, 0.5029], ["Pd", "2a", 0.25, 0.25, 0.7854], ["Pd", "2b", 0.25, 0.75, 1.0016], ["Ge", "2a", 0.25, 0.25, 0.9257], ["Ge", "2b", 0.25, 0.75, 0.574], ["Ge", "2b", 0.25, 0.75, 0.7161]], "relaxed_in": "r²SCAN", "before_relaxation": {"source": "a guess, made by putting other elements into another crystal's structure, and relaxing or resizing it with learned potentials", "space_group": "Pmmn", "origin_choice": 2, "cell": {"a": 4.269, "b": 4.366, "c": 17.698}, "sites": [["La", "2a", 0.25, 0.25, 0.1461], ["La", "2b", 0.25, 0.75, 0.3545], ["Pd", "2a", 0.25, 0.25, 0.5024], ["Pd", "2a", 0.25, 0.25, 0.7832], ["Pd", "2b", 0.25, 0.75, 0.9996], ["Ge", "2a", 0.25, 0.25, 0.9241], ["Ge", "2b", 0.25, 0.75, 0.5739], ["Ge", "2b", 0.25, 0.75, 0.7158]]}}, "values": {"formation_energy_eV_per_atom": -0.944, "energy_above_hull_meV_per_atom": 0, "cohesive_energy_eV_per_atom": 4.92, "band_gap_eV": 0.0, "states_at_fermi_level_per_eV_per_atom": 0.54, "unenhanced_sommerfeld_coefficient_mJ_per_K2_per_mol_of_atoms": 1.27, "density_g_per_cm3": 8.14, "volume_Å3_per_atom": 20.79, "magnetic_order": "none", "dimensions_of_bonding": 3, "is_polar": false, "nearest_neighbours_Å": {"Pd–Ge": 2.49, "La–Ge": 3.26, "La–Pd": 3.28}, "neighbours": {"La1": "6 Ge (2 at 3.26 and 4 at 3.31 Å) and 8 Pd (4 at 3.30, 2 at 3.36 and 2 at 3.39 Å) [1 more Ge at 3.91 Å]", "La2": "6 Pd (2 at 3.28, 2 at 3.32 and 2 at 3.42 Å) and 8 Ge at 3.31 Å [1 more Ge at 3.90 Å]", "Pd1 and Pd3": "4 Ge at 2.51 to 2.56 Å, 4 Pd at 3.06 Å and 4 La at 3.32 to 3.42 Å", "Pd2": "3 Ge (1 at 2.49 and 2 at 2.50 Å) and 6 La (2 at 3.28 and 4 at 3.30 Å)", "Ge1": "5 Pd (1 at 2.49, 2 at 2.51 and 2 at 2.56 Å) and 4 La at 3.31 Å [1 more La at 3.91 Å]", "Ge2": "4 Pd (2 at 2.52 and 2 at 2.55 Å), 1 Ge at 2.52 Å and 4 La at 3.31 Å [1 more La at 3.90 Å]", "Ge3": "2 Pd at 2.50 Å, 1 Ge at 2.52 Å and 6 La (2 at 3.26 and 4 at 3.31 Å)"}, "lowest_mixture_of_other_formulas": [{"formula": "La3Pd4Ge4", "space_group": "Immm", "share_of_atoms": 0.688, "formation_energy_eV_per_atom": -0.966, "structure_is_from": "the Materials Project"}, {"formula": "LaPd2Ge2", "space_group": "I4/mmm", "share_of_atoms": 0.312, "formation_energy_eV_per_atom": -0.886, "structure_is_from": "the Materials Project"}], "energy_above_that_mixture_meV_per_atom": -3}, "notes_on_the_results": {"notes": ["The relaxed crystal is itself among the listed phases, one built by analogy with a form of La₂Pd₃Si₃.", "No lower state came from starting with parallel or opposed spins."]}, "run_times": {"relaxation_and_ground_state": ["The learned potential PET-MAD, first guess at the structure, which DFT may not use (16 atoms): 9 s on 4 vCPUs (Intel Xeon).", "r²SCAN single point, 3 runs (16 atoms): from 18 s (30 k-points, spin-polarised) to 31 s (98 k-points, light settings) on 4 vCPUs, summing to 72 s.", "r²SCAN single point, 10 runs: from 9 s to 32 s (both of those: 16 atoms, 98 k-points, spin-polarised, light settings) on 16 vCPUs, summing to 3.1 min.", "r²SCAN relaxation (16 atoms, 140 k-points, 5 steps): 16 s on 16 vCPUs (AMD EPYC).", "r²SCAN single point with band energies (16 atoms, 160 k-points, bands at 160 k-points): 23 s on 16 vCPUs (AMD EPYC).", "Together these used 66 vCPU-minutes."]}}